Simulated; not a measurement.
{"formula": "Ta2Mo2O11", "space_group": "R-3m", "property": "refractive index and optical absorption", "method": {"name": "r²SCAN+rVV10 by independent particles, moved to HSE06's gap, without excitons, local fields, phonons or spin–orbit coupling", "program": "dft", "known_error": "In our tests on 54 crystals with direct gaps over 1.2 eV, it missed the refractive index measured below the gap by 3% on average, while Abbe numbers were about a quarter too high, and absorption near the edge was often only half the measured."}, "notes": ["Local fields would lower the index and the absorption most for light polarised perpendicular to its layers. In our tests on four layered semiconductors, that index less the one within the layers was 0.2 to 0.6 too high, so a large birefringence may be half the real one, and a small one many times too small or of the wrong sign.", "The onsets share the error of HSE06's gap. In our tests on 35 oxides of early transition metals to which it gave over 4 eV, HSE06's gap was always wider than the measured one, mostly an edge of absorption, by 1.0 eV on average.", "The remaining notes are on the crystal's structure and ground state.", "In a wide-gap oxide of Ti, V, Nb, Ta, Mo or W, the gap in r²SCAN+rVV10 is typically 0 to 15% below the measured edge of absorption, by our tests.", "With spin–orbit coupling a gap in r²SCAN+rVV10 is usually too narrow, so it needn't be nearer the real one than the gap without."], "caution": "Some of these results are doubtful; see the notes after them.", "structure": {"cell": {"a": 5.639, "c": 24.923}, "sites": [["Ta", "6c", 0, 0, 0.127], ["Mo", "6c", 0, 0, 0.3842], ["O", "6c", 0, 0, 0.3159], ["O", "9d", 0.5, 0, 0.5], ["O", "18h", 0.1615, 0.8385, 0.0751]], "relaxed_in": "r²SCAN+rVV10", "starting_structure": "a calculated one from the Materials Project"}, "values": {"refractive_index_at_long_wavelengths": 2.07, "electronic_permittivity": 4.29, "refractive_index_at_589_nm": 2.14, "refractive_index_at_589_nm_by_polarisation": {"across c": 2.13, "along c": 2.15}, "birefringence_at_long_wavelengths": 0.022, "birefringence_at_589_nm": 0.023, "abbe_number": 22, "onset_of_direct_absorption_at_1_per_μm_eV": 4.4, "onset_above_band_gap_eV": 0.34, "onset_of_direct_absorption_at_10_per_μm_eV": 4.8, "direct_absorption_at_589_nm_per_μm": 0, "efficiency_of_an_ideal_solar_cell_0.5_μm_thick_by_direct_absorption_percent": 0.0}, "ground_state": {"method": "r²SCAN+rVV10", "program": "dft", "energy_above_hull_meV_per_atom": 16, "magnetic_order": "none"}, "notes_on_the_results": {"notes": ["Every transition is moved up by 0.96 eV, which makes the least direct gap 4.07 eV, as in HSE06. That is also its band gap, to within 0.02 eV.", "The transition across r²SCAN+rVV10's least direct gap, at Γ, is weak: its Kane energy 2|p|²/m is 0.01 eV, as a mean over polarisations (0.02 across c and 0.00 along c). That is summed over the 2 transitions within about 0.03 eV of the lowest. The first transition at that point whose mean Kane energy is 1 eV or more lies 0.37 eV higher.", "Direct absorption that is under 1 per μm, but can still matter in a thick piece, begins at the least direct gap of 4.07 eV.", "Some polarisation reaches 1 per μm at 4.23 eV, and at 4.44 eV all of them do, a spread of 0.21 eV. By axis, it is first reached at 4.44 eV across c and 4.23 eV along c.", "Up to 11 eV, the mean ε₂, smoothed, has peaks of 7.3 at 5.7 eV and 3.9 at 10.2 eV.", "Spin–orbit coupling, which is left out, narrows the least direct gap by 0.12 eV, and may move the onsets by as much."]}, "run_times": {"this_property": ["HSE06 single point with band energies (15 atoms, 25 k-points, bands at 1 k-point): 22 s on 16 vCPUs (AMD EPYC).", "r²SCAN+rVV10 single point with independent-particle optics, 2 runs (15 atoms, 108 k-points): 20 s (1 k-point for the optics, 45 empty bands) and 6.1 min (68 empty bands) on 4 vCPUs (AMD EPYC).", "Together these used 32 vCPU-minutes."]}}